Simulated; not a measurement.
{"formula": "FrK2Ag3Sb2", "space_group": "R-3m", "property": "spin–orbit splittings at the band edges", "method": {"name": "r²SCAN with spin–orbit coupling", "program": "dft", "known_error": "In our tests on 11 semiconductors with no atom heavier than tellurium, r²SCAN's split-off energies were typically 5% under the measured ones (in Carrier and Wei, arXiv:cond-mat/0403409), while its gaps are usually too narrow, and its spin splittings have had only one test against measurement (Sakano et al., arXiv:1205.3005)."}, "notes": ["The bands, and so the gap, were made self-consistent with spin–orbit coupling, with no atom moved.", "The crystal has an inversion, which with time reversal keeps every level twofold, so no band's spins are split.", "Coordinates of k are in the reciprocal axes of the conventional cell.", "The remaining notes are on the crystal's structure and ground state.", "Nearly all the compounds of Fr from which the hull is built are copies of like elements' compounds, so a missing competing phase is likelier than usual.", "The gap in r²SCAN+rVV10 is typically 20 to 30% too narrow, by our tests.", "With spin–orbit coupling a gap in r²SCAN+rVV10 is usually too narrow, so it needn't be nearer the real one than the gap without."], "values": {"r²SCAN_gap_without_the_coupling_eV": 1.31, "r²SCAN_gap_with_the_coupling_eV": 1.16, "valence_top_at": "zone-boundary point k = (0, 0, 1.5)", "conduction_bottom_at": "zone-boundary point k = (0, 0, 1.5)", "valence_spin_splitting_meV": 0, "valence_spin_splitting_coefficient_α_eV_Å": 0, "conduction_spin_splitting_meV": 0, "conduction_spin_splitting_coefficient_α_eV_Å": 0}, "structure": {"cell": {"a": 6.236, "c": 22.979}, "sites": [["Fr", "3a", 0, 0, 0], ["K", "6c", 0, 0, 0.4138], ["Ag", "9d", 0.5, 0, 0.5], ["Sb", "6c", 0, 0, 0.2546]], "relaxed_in": "r²SCAN+rVV10", "starting_structure": "a guess, made by putting other elements into another crystal's structure, with its cell estimated from like compounds, by learned potentials and a fit to DFT's volumes"}, "ground_state": {"method": "r²SCAN+rVV10", "program": "dft", "energy_above_hull_meV_per_atom": 0, "magnetic_order": "none"}, "notes_on_the_results": {"notes": ["Without the coupling, neither edge is a threefold level that lies clear of the other bands, so no split-off energy is given."]}, "run_times": {"this_property": ["r²SCAN single point, 2 runs (8 atoms): 7 s (49 k-points) and 15 s (196 k-points) on 4 vCPUs (AMD EPYC).", "r²SCAN single point with band energies, 2 runs (8 atoms, 49 k-points): 24 s (bands at 26 k-points) and 26 s (bands at 48 k-points) on 4 vCPUs (Intel Xeon).", "r²SCAN+SOC single point with band energies (8 atoms, 49 k-points, with a search for the band edges over many further k-points): 74 s on 16 vCPUs (AMD EPYC).", "Together these used 25 vCPU-minutes."]}}